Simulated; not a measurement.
{"material": "amorphous La₀.₆B₀.₄O₁.₅ on monolayer WS₂", "family": "amorphous insulators on monolayer channels", "design": {"channel": "WS2", "host": "La", "guest": "B", "share": 0.4, "nitrogen": 0}, "what": "one cell of amorphous La₀.₆B₀.₄O₁.₅", "formula": "La24B16O60", "method": "Quenched from the melt with the learned potential PET-MAD, which also gave the vibrations, and relaxed with its cell in r²SCAN (our DFT code). The gap with vibrations is from one snapshot, so its difference from the gap at rest is noisy. A gap is at Γ. It passes over one filled level for every 20 anions, and up to as many empty ones that are spread over fewer than ten atoms. The optical permittivity is from r²SCAN in VASP.", "check_against_measurements": {"summary": "This method failed its check, against 20 barriers for holes by photoemission on MoS₂ and WS₂ of one or more layers. A change of insulator was 1.31 eV off (root mean square), where 0.5 was allowed and predicting no change gives 1.28. The values were 1.0 eV off, and the worst, one each of TiO₂ and ZnO, 2.5 eV. Three changes of channel on silica were 0.95 eV off, against 0.57. Six conduction edges by internal photoemission were from 0.4 eV too low to 1.4 eV too high. These figures are from before hydrogen was tethered to the anions in the melt. The channel's gap, which the barrier for electrons subtracts, is unchecked, as are the density, the permittivity and the bonds.", "properties": {}}, "caveats": ["By our own rule, a cell is partly crystallised if its cations' strongest Bragg peak is over half a perfect crystal's. Glassy ones have 0.15 to 0.4 of it, and some lie between.", "The hybrid's gaps of these glasses can miss those of real films by about 2 eV either way. Silica's is 9.9 eV against a measured 8.9 (Afanas'ev and Stesmans, 2000)."], "quench_ps": 13.8, "partly_crystallised": false, "density_g_cm3": 4.993, "optical_permittivity_zz": 3.473, "gap_ev": {"r2scan": 4.433, "hse06": 5.555, "dielectric_dependent_pbe0": 6.649, "dielectric_dependent_pbe0_with_vibrations": 6.401}, "cations": {"B": {"anions_around": 3.062, "median_bond_angstrom": 1.376}, "La": {"anions_around": 7.042, "median_bond_angstrom": 2.485}}, "largest_force_left_ev_angstrom": 0.057, "structure_from_learned_potential": {"lattice_angstrom": [[11.427, 0.0, 0.0], [0.0, 11.427, 0.0], [0.0, 0.0, 11.427]], "sites_fractional": [["O", 0.2321, 0.1833, 0.4551], ["La", 0.5976, 0.7698, 0.0437], ["O", 0.7905, 0.4637, 0.9682], ["O", 0.1007, 0.3987, 0.4977], ["La", 0.3094, 0.8957, 0.948], ["La", 0.9484, 0.7868, 0.0276], ["O", 0.3218, 0.0457, 0.7727], ["La", 0.5394, 0.5592, 0.3596], ["O", 0.0195, 0.5925, 0.0471], ["O", 0.4012, 0.1793, 0.3295], ["B", 0.1944, 0.3645, 0.919], ["O", 0.8414, 0.1563, 0.0014], ["La", 0.4168, 0.2309, 0.7768], ["O", 0.2198, 0.2937, 0.6349], ["O", 0.7335, 0.5862, 0.3429], ["B", 0.4089, 0.7337, 0.222], ["B", 0.8372, 0.9024, 0.8014], ["La", 0.5722, 0.2504, 0.4538], ["O", 0.4033, 0.8371, 0.1582], ["B", 0.7054, 0.0848, 0.6316], ["O", 0.5723, 0.3695, 0.2959], ["O", 0.9478, 0.809, 0.243], ["La", 0.0529, 0.1076, 0.9157], ["B", 0.2835, 0.2339, 0.5509], ["O", 0.7743, 0.8799, 0.8991], ["O", 0.6227, 0.0545, 0.7137], ["O", 0.2699, 0.4212, 0.1727], ["O", 0.9561, 0.6982, 0.837], ["O", 0.4003, 0.2226, 0.57], ["La", 0.6709, 0.425, 0.7819], ["La", 0.8934, 0.5407, 0.2146], ["O", 0.3545, 0.7119, 0.3272], ["B", 0.1383, 0.3864, 0.6097], ["O", 0.6737, 0.9407, 0.1266], ["O", 0.8314, 0.8101, 0.7118], ["O", 0.936, 0.1998, 0.5835], ["O", 0.8434, 0.3575, 0.2805], ["O", 0.6443, 0.6009, 0.908], ["O", 0.5904, 0.2643, 0.8679], ["La", 0.8035, 0.9626, 0.3153], ["La", 0.8092, 0.66, 0.5049], ["B", 0.887, 0.0989, 0.0962], ["B", 0.9931, 0.7714, 0.3602], ["O", 0.996, 0.0475, 0.3801], ["O", 0.8256, 0.5988, 0.7112], ["O", 0.5211, 0.9041, 0.9067], ["La", 0.9818, 0.4841, 0.8547], ["O", 0.6274, 0.8387, 0.3429], ["La", 0.2199, 0.613, 0.0743], ["La", 0.9954, 0.2552, 0.3721], ["O", 0.1168, 0.464, 0.6951], ["O", 0.5005, 0.9088, 0.4925], ["O", 0.1962, 0.6837, 0.5811], ["O", 0.9793, 0.6417, 0.3777], ["O", 0.1472, 0.8142, 0.0712], ["O", 0.859, 0.3393, 0.7248], ["O", 0.2205, 0.0653, 0.0534], ["La", 0.3359, 0.2255, 0.1176], ["B", 0.7366, 0.5712, 0.9793], ["O", 0.756, 0.0112, 0.5548], ["O", 0.6561, 0.1261, 0.3234], ["O", 0.384, 0.7892, 0.6926], ["B", 0.87, 0.6998, 0.7569], ["O", 0.2889, 0.01, 0.3499], ["O", 0.1513, 0.2567, 0.2249], ["La", 0.9755, 0.9862, 0.5743], ["O", 0.0845, 0.4515, 0.2614], ["B", 0.5796, 0.8277, 0.4516], ["La", 0.7015, 0.2696, 0.1731], ["O", 0.9126, 0.8269, 0.451], ["La", 0.5089, 0.9992, 0.2528], ["O", 0.4545, 0.4485, 0.7196], ["O", 0.2944, 0.2984, 0.9251], ["O", 0.5225, 0.1403, 0.0942], ["La", 0.1257, 0.9545, 0.2249], ["O", 0.7731, 0.6509, 0.0641], ["O", 0.9008, 0.9995, 0.7818], ["B", 0.1676, 0.3767, 0.2186], ["O", 0.3922, 0.5166, 0.5296], ["La", 0.2932, 0.6049, 0.741], ["O", 0.7297, 0.2097, 0.6265], ["O", 0.318, 0.6955, 0.9239], ["O", 0.0865, 0.3106, 0.923], ["O", 0.1163, 0.8018, 0.3738], ["O", 0.186, 0.9893, 0.6194], ["La", 0.5633, 0.8518, 0.7041], ["B", 0.2195, 0.9957, 0.734], ["La", 0.1761, 0.5812, 0.4194], ["B", 0.4753, 0.4697, 0.6011], ["O", 0.6103, 0.7336, 0.5229], ["B", 0.8494, 0.2515, 0.6457], ["O", 0.4776, 0.6459, 0.1745], ["O", 0.1989, 0.4839, 0.9111], ["O", 0.9679, 0.0095, 0.0777], ["O", 0.1459, 0.9513, 0.82], ["La", 0.6524, 0.0651, 0.9419], ["B", 0.308, 0.1237, 0.3784], ["O", 0.8611, 0.1335, 0.206], ["La", 0.2925, 0.8473, 0.5103], ["O", 0.5876, 0.4442, 0.5599]]}, "structure_after_r2scan": {"lattice_angstrom": [[11.353, -0.015, -0.084], [-0.015, 11.401, 0.018], [-0.084, 0.018, 11.478]], "sites_fractional": [["O", 0.2316, 0.1893, 0.4479], ["La", 0.5879, 0.7654, 0.0383], ["O", 0.7899, 0.46, 0.9742], ["O", 0.0988, 0.3978, 0.5032], ["La", 0.3027, 0.9006, 0.9426], ["La", 0.9391, 0.785, 0.0319], ["O", 0.3321, 0.0435, 0.7666], ["La", 0.541, 0.5611, 0.3591], ["O", 0.017, 0.5924, 0.0527], ["O", 0.4009, 0.182, 0.3238], ["B", 0.1994, 0.3682, 0.9191], ["O", 0.8369, 0.1565, 0.0045], ["La", 0.4189, 0.2314, 0.7718], ["O", 0.2206, 0.2868, 0.6345], ["O", 0.7361, 0.5845, 0.3514], ["B", 0.4056, 0.7338, 0.2229], ["B", 0.8337, 0.899, 0.7991], ["La", 0.5735, 0.2511, 0.4503], ["O", 0.3953, 0.8367, 0.1585], ["B", 0.7081, 0.0878, 0.6305], ["O", 0.5733, 0.3715, 0.2939], ["O", 0.945, 0.8074, 0.2465], ["La", 0.0457, 0.112, 0.9156], ["B", 0.2839, 0.2332, 0.547], ["O", 0.7662, 0.8716, 0.8918], ["O", 0.6224, 0.0589, 0.7094], ["O", 0.2665, 0.4226, 0.1714], ["O", 0.9618, 0.6997, 0.8407], ["O", 0.4018, 0.2215, 0.5652], ["La", 0.6731, 0.4222, 0.7819], ["La", 0.8932, 0.5403, 0.2214], ["O", 0.3542, 0.7112, 0.3284], ["B", 0.138, 0.381, 0.6144], ["O", 0.6707, 0.9351, 0.1222], ["O", 0.8376, 0.8075, 0.7098], ["O", 0.9449, 0.1979, 0.5956], ["O", 0.8446, 0.355, 0.2829], ["O", 0.6404, 0.5937, 0.9104], ["O", 0.592, 0.2639, 0.8661], ["La", 0.8032, 0.9614, 0.3201], ["La", 0.8132, 0.6601, 0.5112], ["B", 0.8842, 0.0964, 0.0976], ["B", 0.9942, 0.7712, 0.3641], ["O", 0.995, 0.0479, 0.3866], ["O", 0.8291, 0.5961, 0.7172], ["O", 0.5157, 0.905, 0.9052], ["La", 0.9828, 0.4834, 0.8618], ["O", 0.6244, 0.8387, 0.3423], ["La", 0.2201, 0.6175, 0.0742], ["La", 0.999, 0.2533, 0.3751], ["O", 0.119, 0.4552, 0.7024], ["O", 0.5003, 0.9104, 0.4911], ["O", 0.1955, 0.6798, 0.5814], ["O", 0.9815, 0.6421, 0.3826], ["O", 0.1411, 0.8168, 0.0677], ["O", 0.8648, 0.335, 0.736], ["O", 0.2176, 0.0677, 0.0491], ["La", 0.3337, 0.2289, 0.1132], ["B", 0.7327, 0.5659, 0.9841], ["O", 0.7583, 0.013, 0.5552], ["O", 0.6559, 0.1247, 0.322], ["O", 0.3859, 0.7861, 0.6887], ["B", 0.8754, 0.6986, 0.7593], ["O", 0.287, 0.013, 0.3466], ["O", 0.1484, 0.256, 0.2213], ["La", 0.98, 0.9861, 0.5818], ["O", 0.0848, 0.45, 0.2668], ["B", 0.5796, 0.8291, 0.4516], ["La", 0.7021, 0.269, 0.1723], ["O", 0.9166, 0.8271, 0.4548], ["La", 0.5069, 0.9994, 0.248], ["O", 0.455, 0.4507, 0.7153], ["O", 0.3018, 0.3049, 0.9191], ["O", 0.5195, 0.1395, 0.0905], ["La", 0.1225, 0.9535, 0.2238], ["O", 0.7663, 0.6469, 0.0692], ["O", 0.8929, 0.0001, 0.7844], ["B", 0.1655, 0.376, 0.2183], ["O", 0.392, 0.514, 0.5229], ["La", 0.2954, 0.6049, 0.7414], ["O", 0.7355, 0.2123, 0.6267], ["O", 0.3187, 0.7008, 0.9245], ["O", 0.0926, 0.3113, 0.929], ["O", 0.1183, 0.8035, 0.3738], ["O", 0.1967, 0.9962, 0.6081], ["La", 0.5623, 0.858, 0.7017], ["B", 0.2255, 0.0057, 0.7233], ["La", 0.1801, 0.5755, 0.4216], ["B", 0.4758, 0.4694, 0.5972], ["O", 0.6127, 0.7363, 0.524], ["B", 0.8563, 0.25, 0.6535], ["O", 0.4715, 0.6453, 0.1736], ["O", 0.2006, 0.4882, 0.9138], ["O", 0.9624, 0.0058, 0.076], ["O", 0.1419, 0.9723, 0.8045], ["La", 0.6506, 0.063, 0.9411], ["B", 0.3071, 0.1275, 0.3731], ["O", 0.8622, 0.1303, 0.2073], ["La", 0.2935, 0.8462, 0.5064], ["O", 0.5888, 0.4438, 0.5584]]}, "run_times": ["r²SCAN and HSE06 on the channel in our DFT code, 2 runs (3 to 12 atoms): 22 to 28 s each on 16 vCPUs (AMD EPYC, Intel Xeon).", "melt, quench and vibrations of the glass with PET-MAD, 6 runs (100 atoms): 2,052 to 2,520 s each on 4 vCPUs (AMD EPYC).", "r²SCAN relaxation of the glass in our DFT code, 6 runs (100 atoms): 241 to 827 s each on 16 vCPUs (AMD EPYC).", "levels of the glass in our DFT code, once with HSE06 and twice with dielectric-dependent PBE0, 6 runs (100 atoms): 228 to 467 s each on 16 vCPUs (AMD EPYC).", "melt and quench of the film with PET-MAD, 16 runs (127 atoms): 1,413 to 3,578 s each on 4 vCPUs (AMD EPYC).", "relaxation of the sheet on the film with PET-MAD and D3, 16 runs (163 atoms): 256 to 746 s each on 4 vCPUs (AMD EPYC, Intel Xeon).", "r²SCAN+rVV10 relaxation of the stack in our DFT code, 16 runs (163 atoms): 65 to 200 s each on 16 vCPUs (AMD EPYC)."]}